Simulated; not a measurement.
{"formula": "InAlO3", "space_group": "Pnma", "property": "lattice thermal conductivity", "of": {"temperature_K": 600}, "method": {"name": "the phonons' Boltzmann equation with three-phonon, four-phonon and isotope scattering, and wave-like tunnelling between branches, on forces from r²SCAN", "program": "The DFT code, phono3py 4.13 and FourPhonon 1.3, with our own scripts for the force constants", "known_error": "In our test of r²SCAN near 300 K on 7 crystals with such strongly damped phonons, it was typically a factor of 1.4 from the measured value, and mostly too low."}, "notes": ["The crystal is taken as perfectly ordered, and any mixing of its elements on one kind of site, as in a solid solution, would usually lower the conductivity, and greatly if their masses differ widely.", "The conductivity is a mean over directions, for the perfect lattice as it is at 0 K, whether or not that survives to this temperature.", "The force constants were fitted to the forces in 70 randomly displaced supercells, with Born charges found by perturbation theory with r²SCAN.", "The strongest bonds set the cubic forces' share, which says little of a loosely held atom.", "The carriers' medians are weighted by the heat that each mode carries, and that of the free path needn't be the product of the other two. These medians follow whichever modes still carry the heat, so more scattering can raise them.", "Branches are counted from the lowest at each wavevector.", "The phonons' mesh has 315 wavevectors, and a listed mode's share of the heat is that of all its equivalent wavevectors together. The modes nearest Γ also stand for the longer waves that the mesh misses, so their shares, and those of the lowest frequencies, depend on the mesh.", "Tunnelling between branches is in the conductivity, and is left out of the shares of the heat and of the medians.", "The grains' walls are taken to scatter every phonon. The values by axis within one grain have the bulk crystal's tunnelling.", "An element's sites are numbered in the order in which the structure lists them.", "Wavevectors q are in the reciprocal axes of the conventional cell.", "The remaining notes are on the crystal's structure and ground state.", "The gap in r²SCAN is typically 20 to 30% too narrow, by our tests."], "caution": "Some of these results are doubtful; see the notes after them.", "values": {"conductivity_W_per_m_K": 3.6, "conductivity_by_axis_W_per_m_K": {"a": 3.6, "b": 3.5, "c": 3.7}, "isotopically_pure_conductivity_W_per_m_K": 3.6, "conductivity_in_100_nm_grains_W_per_m_K": 3.0, "conductivity_by_axis_within_one_100_nm_grain_W_per_m_K": {"a": 3.0, "b": 2.9, "c": 3.0}, "frequency_below_which_heat_is_carried_in_100_nm_grains_cm-1": {"50%": 87, "90%": 448}, "percent_of_heat_by_the_lowest_three_branches_in_100_nm_grains": 62, "lattice_thermal_diffusivity_mm2_per_s": 0.93, "isochoric_heat_capacity_MJ_per_m3_K": 3.87, "heat_carriers": {"median_free_path_nm": 20, "median_speed_km_per_s": 3.6, "median_lifetime_ps": 4.1, "percent_of_heat_capacity_that_carries_half_the_heat": 0.38}, "frequency_below_which_heat_is_carried_cm-1": {"50%": 79, "90%": 403}, "percent_of_heat_by_frequency_cm-1": {"0 to 100": 67, "100 to 200": 12, "200 to 300": 5, "300 to 400": 6, "400 to 500": 4, "500 to 600": 3, "over 600": 3}, "percent_of_heat_by_branch": {"1": 21, "2": 25, "3": 24, "4": 1, "5": 1, "6": 1, "7 to 60": 27}, "modes_that_carry_the_most_heat": [{"branch": 3, "at": "q = (1/7, 0, 0)", "equivalent_wavevectors": 2, "frequency_cm-1": 72, "speed_km_per_s": 7.2, "lifetime_ps": 11, "percent_of_heat": 5.4}, {"branch": 3, "at": "q = (0, 0, 1/9)", "equivalent_wavevectors": 2, "frequency_cm-1": 58, "speed_km_per_s": 7.6, "lifetime_ps": 12, "percent_of_heat": 4.8}, {"branch": 1, "at": "q = (0, 1/5, 0)", "equivalent_wavevectors": 2, "frequency_cm-1": 39, "speed_km_per_s": 4.2, "lifetime_ps": 22, "percent_of_heat": 3.8}, {"branch": 3, "at": "q = (0, 1/5, 1/9)", "equivalent_wavevectors": 4, "frequency_cm-1": 83, "speed_km_per_s": 6.3, "lifetime_ps": 6.1, "percent_of_heat": 3.7}, {"branch": 2, "at": "q = (0, 0, 1/9)", "equivalent_wavevectors": 2, "frequency_cm-1": 31, "speed_km_per_s": 4.1, "lifetime_ps": 29, "percent_of_heat": 3.6}, {"branch": 3, "at": "q = (1/7, 0, 1/9)", "equivalent_wavevectors": 4, "frequency_cm-1": 87, "speed_km_per_s": 6.8, "lifetime_ps": 4.0, "percent_of_heat": 2.9}, {"branch": 2, "at": "q = (1/7, 0, 1/9)", "equivalent_wavevectors": 4, "frequency_cm-1": 52, "speed_km_per_s": 4.2, "lifetime_ps": 11, "percent_of_heat": 2.8}, {"branch": 3, "at": "q = (1/7, 1/5, 0)", "equivalent_wavevectors": 4, "frequency_cm-1": 94, "speed_km_per_s": 6.3, "lifetime_ps": 4.1, "percent_of_heat": 2.6}], "heat_capacity_weighted_anharmonic_linewidth_percent_of_frequency": 4.4, "cubic_forces_at_classical_thermal_displacements_percent_of_harmonic": 17, "four_phonon_percent_of_heat_carrying_phonons_scattering": 13, "tunnelling_percent_of_conductivity": 23}, "structure": {"cell": {"a": 5.243, "b": 7.387, "c": 5.054}, "sites": [["In", "4c", 0.0562, 0.25, 0.4817], ["Al", "4a", 0, 0, 0], ["O", "4c", 0.4557, 0.25, 0.6113], ["O", "8d", 0.2006, 0.5587, 0.6973]], "relaxed_in": "r²SCAN", "starting_structure": "a calculated one from the Open Quantum Materials Database"}, "ground_state": {"method": "r²SCAN", "program": "dft", "energy_above_hull_meV_per_atom": 47, "magnetic_order": "none"}, "notes_on_the_results": {"notes": ["The conductivity would be 12% higher without four-phonon scattering, and unchanged in the relaxation-time approximation.", "Our own correction for the longest sound waves, which phono3py's mesh samples poorly, gives 14% of the conductivity.", "Tunnelling isn't calculated again for the mean values without four-phonon scattering, with one isotope of each element and in grains, but is held at 0.84 W/(m K).", "By the fitted force constants, the lowest optical mode at Γ is 101 cm⁻¹, moving the atoms mostly along b, with 87% of its kinetic energy on In and 10% on O (10% on O2); and the lowest mode of the waves that double the cell, at q = (0, 1/2, 0), is 89 cm⁻¹, with 73% of its kinetic energy on In and 18% on O (13% on O2).", "At 600 K its phonons are strongly damped. Heat then also shifts their frequencies, which is left out, and can change the value by a third or more.", "A separate calculation of its harmonic spectrum, by frozen waves, found no imaginary mode at its own wavevectors.", "The remaining notes are on the crystal's structure and ground state.", "Another structure of this formula, one from the Materials Project in space group P6_3/mmc, lies 15 meV per atom below the crystal."]}, "run_times": {"this_property": ["Drawing of randomly displaced supercells: 3 s on 4 vCPUs (Intel Xeon).", "r²SCAN single point, 62 runs: from 8 s (60 atoms, 2×2×2 k-mesh) to 29 s (100 atoms, 2×2×2 k-mesh) on 16 vCPUs (AMD EPYC), summing to 16 min.", "r²SCAN single point, 12 runs: from 23 s (60 atoms, 6 k-points) to 32 s (80 atoms, 4 k-points) on 4 vCPUs (AMD EPYC), summing to 5.6 min.", "r²SCAN DFPT permittivity and Born charges with their ground state (20 atoms, 75 k-points, further k-points of its own for the field's response): 17 s on 16 vCPUs (AMD EPYC).", "phono3py and FourPhonon, phonon Boltzmann transport with three-phonon scattering and randomly sampled four-phonon processes, after a fit of force constants to given forces (20 atoms, 315 three-phonon q-points): 4.2 min on 16 vCPUs (Intel Xeon).", "Together these used 5.8 vCPU-hours."]}}